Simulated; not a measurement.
{"material": "amorphous WO₃", "nominal_atomic_percent": {"O": 75.0, "W": 25.0}, "how_its_cells_were_made": "The learned potential PET-MAD-S 1.6 cooled 6 melts of about 100 atoms (starting temperature 3800 to 4300 K) at 83 to 94 K/ps, with its pressure corrected to DFT's, to 45% of their starting temperature, and then to 300 K in a few ps. VASP, in r²SCAN+rVV10 without spin, then relaxed each glass's atoms and volume at 0 K. Springs kept the hot anions from pairing. So fast a quench leaves more disorder than a real glass has, and the composition may really crystallise or unmix.", "cell": "Number 3 of 6. One cell's values scatter about the glass's.", "atoms_in_the_cell": {"O": 75, "W": 25}, "structure": {"method": "A learned potential's quench, last relaxed in r²SCAN+rVV10 by our DFT code.", "cubic_cell_side_angstrom": 13.846, "positions_angstrom": {"O": [[3.52, 12.58, 4.19], [10.06, 6.37, 8.43], [4.89, 13.45, 2.23], [8.84, 11.39, 1.1], [1.24, 11.14, 8.69], [7.67, 9.1, 7.39], [3.94, 3.19, 2.92], [11.57, 9.61, 5.07], [7.1, 12.21, 2.95], [7.43, 13.76, 0.6], [3.12, 9.22, 9.42], [4.32, 1.73, 0.44], [10.86, 8.31, 2.26], [6.04, 0.19, 4.51], [2.81, 0.9, 2.97], [11.21, 10.32, 0.51], [9.23, 10.72, 5.86], [8.92, 8.75, 0.47], [0.21, 8.15, 4.86], [11.42, 6.52, 3.98], [9.1, 5.32, 4.46], [10.38, 6.59, 0.28], [6.66, 4.71, 2.96], [5.12, 9.06, 12.64], [8.5, 8.08, 9.76], [10.98, 4.79, 6.5], [5.13, 10.65, 3.23], [10.2, 13.63, 1.75], [8.73, 10.69, 9.85], [10.8, 2.02, 3.64], [1.07, 12.7, 2.45], [11.45, 4.05, 9.2], [10.45, 10.99, 3.17], [11.98, 7.08, 6.57], [0.3, 13.12, 7.22], [9.37, 7.42, 6.1], [8.29, 6.02, 1.66], [13.57, 5.3, 7.8], [8.16, 1.22, 5.98], [6.5, 9.35, 5.01], [6.64, 7.25, 0.22], [12.36, 13.59, 3.76], [1.43, 5.7, 10.05], [5.77, 11.76, 5.5], [8.35, 5.21, 12.85], [7.49, 11.59, 7.56], [4.55, 5.24, 4.76], [8.47, 0.48, 3.31], [6.36, 9.79, 1.19], [0.7, 0.67, 4.76], [12.47, 6.65, 9.51], [8.47, 3.26, 1.23], [10.05, 13.07, 4.84], [10.35, 9.32, 11.67], [1.2, 12.06, 5.13], [6.02, 2.86, 5.11], [12.16, 0.94, 6.31], [8.36, 3.0, 3.88], [10.37, 12.06, 7.98], [3.18, 12.63, 7.1], [7.4, 6.43, 7.8], [13.53, 9.45, 7.29], [6.08, 7.67, 2.92], [10.14, 9.29, 7.96], [7.99, 7.85, 12.21], [7.63, 10.26, 12.34], [12.83, 6.27, 1.56], [2.27, 9.98, 6.77], [0.51, 8.41, 9.75], [12.19, 11.97, 5.72], [1.59, 7.48, 7.75], [10.42, 4.8, 2.3], [8.35, 9.36, 2.98], [6.17, 1.98, 2.58], [5.03, 10.0, 7.48]], "W": [[5.28, 4.0, 3.88], [12.82, 8.57, 5.95], [10.69, 0.33, 3.44], [10.36, 6.09, 5.39], [8.32, 12.99, 1.8], [10.63, 11.26, 4.93], [1.76, 11.73, 6.93], [6.58, 9.27, 3.1], [0.49, 6.6, 8.97], [8.65, 7.55, 7.97], [8.75, 9.33, 11.15], [8.47, 6.62, 13.77], [1.85, 13.41, 3.76], [4.52, 1.45, 2.09], [6.61, 8.99, 13.41], [1.65, 9.3, 8.59], [9.21, 10.82, 8.03], [9.95, 9.81, 1.51], [8.57, 4.3, 2.55], [11.21, 6.48, 1.96], [5.31, 12.38, 3.79], [7.36, 1.51, 4.52], [6.41, 10.37, 6.6], [11.71, 5.44, 8.29], [13.19, 13.58, 5.75]]}}, "density": {"method": "The volume that VASP's r²SCAN+rVV10 gave after the learned potential's quench.", "known_error": "It was 4% from the measured density (root mean square) in 45 oxide glasses and dense films.", "caution": "Some of these results are doubtful; see the notes after them.", "g_per_cm3": 3.63, "notes_on_the_results": {"caution": ["In this cell, 33% of the volume lies over 2.2 Å from any atom, where silica's cells have under 10%. Such holes can put the density, the conductivity and the dielectric constants far under a dense film's."]}}, "thermal_conductivity": {"method": "Calculated by the harmonic theory of Allen and Feldman, in r²SCAN+rVV10 without spin, by our plane-wave PAW DFT code. That relaxed the cell's atoms again at its volume, to 0.003 eV/Å, and found its force constants by perturbation theory, at 500 eV and Γ. They were interpolated to 4×4×4 wavevectors, with the long-ranged forces of the Born charges. A mode's diffusivity sums its couplings to the others by the heat flux, and we gave that sum's delta function a Gaussian's standard deviation of 1.1 meV, which is four spacings of the lower half of the modes. The modes have Bose–Einstein statistics, and the structure is frozen at every temperature. Anharmonicity, the long free paths of sound waves, any electrons' heat and a film's interfaces are left out.", "known_error": "It usually reads low, and it failed its check on films. For about 55 bulk oxide glasses at room temperature, it gave a median 0.8 of the measured value, and 0.65 to 1.1 for eight in ten. About a quarter of those were measured as diffusivities, which we multiplied by our own heat capacities. For 19 oxide and nitride films the median was 0.8 too, but that range was 0.5 to 1.6, and it predicted the changes between one laboratory's films no better than assuming none. In–Zn and In–Ga–Zn oxides read 0.45 to 0.75, and no oxide of Hf or Zr could be checked. Other temperatures are nearly unchecked, and the cold values can be much lower still, as Si₃N₄'s was at 100 K.", "cautions": ["Some of these results are doubtful; see the notes after them."], "at_300_k_w_per_m_k": 0.186, "along_x_y_and_z_at_300_k_w_per_m_k": [0.181, 0.202, 0.176], "by_temperature_w_per_m_k": {"100 K": 0.0976, "150 K": 0.128, "200 K": 0.152, "250 K": 0.171, "300 K": 0.186, "400 K": 0.207, "500 K": 0.22, "600 K": 0.229}, "notes_on_the_results": {"cautions": ["In this cell, some interpolated modes away from Γ are imaginary, and are left out.", "In this cell, halving or doubling the Gaussian changes the value at 300 K by 13%.", "In this cell, halving or doubling the Gaussian changes the value at 100 K by 13%."]}}, "dielectric_response": {"method": "Perturbation theory in r²SCAN+rVV10 by our DFT code, on a shifted 2×2×2 mesh, with the ions' part from the harmonic modes at Γ. One soft mode can dominate that part in a cell.", "known_error": "These weren't themselves checked against measurements. In 356 oxide cells both constants were a median 2% above those of a method in VASP, whose static constant erred by about 25% against measured oxides. That one was 1.6 to 1.8 times too high for five of nine films with much La or Zr, and only 0.4 to 0.6 of the four highest measured constants, those of Nb₂O₅, SrTa₂O₆, LaLuO₃ and a bismuth borate.", "electronic_dielectric_constant": 2.33, "static_dielectric_constant": 7.13, "mean_born_charges_e": {"O": -1.58, "W": 4.73}}, "run_times": ["r²SCAN+rVV10 relaxation, perturbation theory with a field and Allen–Feldman sums in our DFT code (100 atoms): 2,623 s on 16 vCPUs (AMD EPYC)."]}